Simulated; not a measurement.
{"material": "amorphous Si₇₈Zr₂₂ oxynitride with 55% N", "nominal_atomic_percent": {"N": 33.59, "O": 27.48, "Si": 30.37, "Zr": 8.56}, "how_its_cells_were_made": "The learned potential PET-MAD-S 1.6 cooled 6 melts of about 101 atoms (starting temperature 3700 to 4400 K) at 81 to 97 K/ps, with its pressure corrected to DFT's, to 45% of their starting temperature, and then to 300 K in a few ps. VASP, in r²SCAN+rVV10 without spin, then relaxed each glass's atoms and volume at 0 K. Springs kept the hot anions from pairing. So fast a quench leaves more disorder than a real glass has, and the composition may really crystallise or unmix.", "cell": "Number 1 of 6. One cell's values scatter about the glass's.", "atoms_in_the_cell": {"N": 34, "O": 27, "Si": 30, "Zr": 9}, "structure": {"method": "A learned potential's quench, last relaxed in r²SCAN+rVV10 by our DFT code.", "cubic_cell_side_angstrom": 10.642, "positions_angstrom": {"N": [[5.27, 5.97, 9.74], [0.17, 6.85, 9.84], [2.47, 0.95, 5.6], [3.97, 7.64, 1.61], [6.92, 6.76, 2.04], [3.13, 8.97, 6.37], [9.44, 0.86, 6.15], [4.59, 2.38, 5.43], [5.1, 10.39, 2.81], [2.77, 6.88, 4.25], [4.84, 8.14, 4.36], [9.14, 5.03, 8.42], [9.05, 1.27, 8.54], [2.88, 7.23, 9.18], [10.6, 10.56, 2.71], [2.54, 3.41, 7.03], [6.79, 3.34, 3.7], [7.25, 6.67, 7.27], [5.59, 8.45, 8.55], [9.52, 4.84, 0.66], [10.55, 3.21, 6.82], [1.28, 5.69, 2.02], [0.77, 3.85, 9.43], [4.04, 1.17, 8.08], [6.23, 4.09, 1.08], [8.62, 9.11, 7.36], [2.55, 9.5, 3.67], [9.76, 7.01, 6.16], [7.41, 8.92, 3.78], [4.52, 6.62, 6.78], [0.18, 1.91, 4.17], [7.97, 7.72, 9.8], [0.58, 5.11, 4.63], [0.3, 9.59, 5.39]], "O": [[9.44, 4.01, 3.01], [2.14, 0.93, 2.28], [4.8, 0.62, 10.64], [6.56, 9.51, 0.94], [9.42, 8.35, 1.3], [4.42, 3.27, 9.87], [5.44, 10.47, 5.33], [6.77, 3.65, 9.14], [1.02, 1.29, 8.33], [1.58, 8.97, 1.12], [6.59, 6.33, 4.71], [0.07, 1.38, 0.04], [6.75, 0.29, 7.56], [4.42, 2.46, 2.53], [2.54, 1.77, 10.34], [8.49, 0.39, 0.52], [0.74, 3.01, 1.77], [6.01, 4.47, 6.33], [2.72, 4.13, 3.84], [7.36, 2.53, 6.08], [8.58, 0.74, 3.83], [10.09, 9.56, 9.72], [8.73, 4.87, 5.74], [1.23, 5.72, 7.6], [8.9, 6.5, 3.62], [6.65, 1.49, 1.65], [0.73, 8.37, 7.68]], "Si": [[1.92, 5.55, 3.64], [5.62, 4.33, 10.12], [3.72, 7.56, 5.58], [4.49, 6.99, 8.54], [9.57, 0.43, 10.02], [10.41, 1.63, 7.36], [4.02, 1.71, 9.71], [10.1, 0.3, 4.55], [9.8, 5.9, 4.88], [8.3, 0.13, 7.31], [1.13, 2.18, 9.76], [0.64, 1.6, 2.54], [0.04, 4.49, 1.88], [1.55, 9.96, 2.37], [9.55, 8.1, 10.33], [10.18, 5.16, 9.78], [10.16, 8.59, 6.62], [2.07, 9.88, 5.4], [3.6, 8.05, 3.22], [1.32, 7.1, 8.49], [5.82, 9.49, 4.08], [7.37, 7.25, 3.61], [5.7, 0.2, 1.29], [1.19, 4.1, 7.76], [5.94, 2.86, 2.23], [8.77, 5.97, 7.07], [3.46, 2.01, 6.69], [7.33, 8.07, 8.28], [6.05, 6.08, 6.22], [6.02, 3.21, 5.3]], "Zr": [[8.78, 2.71, 4.55], [8.52, 9.91, 2.14], [3.9, 1.06, 3.85], [2.28, 7.14, 0.64], [7.85, 4.95, 1.97], [8.11, 3.26, 7.9], [6.03, 7.56, 0.44], [1.53, 3.26, 5.14], [4.89, 10.09, 7.3]]}}, "density": {"method": "The volume that VASP's r²SCAN+rVV10 gave after the learned potential's quench.", "known_error": "It was 4% from the measured density (root mean square) in 45 oxide glasses and dense films.", "g_per_cm3": 3.54}, "thermal_conductivity": {"method": "Calculated by the harmonic theory of Allen and Feldman, in r²SCAN+rVV10 without spin, by our plane-wave PAW DFT code. That relaxed the cell's atoms again at its volume, to 0.003 eV/Å, and found its force constants by perturbation theory, at 500 eV and Γ. They were interpolated to 4×4×4 wavevectors, with the long-ranged forces of the Born charges. A mode's diffusivity sums its couplings to the others by the heat flux, and we gave that sum's delta function a Gaussian's standard deviation of 1.6 meV, which is four spacings of the lower half of the modes. The modes have Bose–Einstein statistics, and the structure is frozen at every temperature. Anharmonicity, the long free paths of sound waves, any electrons' heat and a film's interfaces are left out.", "known_error": "It usually reads low, and it failed its check on films. For about 55 bulk oxide glasses at room temperature, it gave a median 0.8 of the measured value, and 0.65 to 1.1 for eight in ten. About a quarter of those were measured as diffusivities, which we multiplied by our own heat capacities. For 19 oxide and nitride films the median was 0.8 too, but that range was 0.5 to 1.6, and it predicted the changes between one laboratory's films no better than assuming none. In–Zn and In–Ga–Zn oxides read 0.45 to 0.75, and no oxide of Hf or Zr could be checked. Other temperatures are nearly unchecked, and the cold values can be much lower still, as Si₃N₄'s was at 100 K.", "at_300_k_w_per_m_k": 0.951, "along_x_y_and_z_at_300_k_w_per_m_k": [0.911, 1.0, 0.941], "by_temperature_w_per_m_k": {"100 K": 0.405, "150 K": 0.601, "200 K": 0.751, "250 K": 0.864, "300 K": 0.951, "400 K": 1.07, "500 K": 1.14, "600 K": 1.19}}, "dielectric_response": {"method": "Perturbation theory in r²SCAN+rVV10 by our DFT code, on a shifted 2×2×2 mesh, with the ions' part from the harmonic modes at Γ. One soft mode can dominate that part in a cell.", "known_error": "These weren't themselves checked against measurements. In 356 oxide cells both constants were a median 2% above those of a method in VASP, whose static constant erred by about 25% against measured oxides. That one was 1.6 to 1.8 times too high for five of nine films with much La or Zr, and only 0.4 to 0.6 of the four highest measured constants, those of Nb₂O₅, SrTa₂O₆, LaLuO₃ and a bismuth borate.", "electronic_dielectric_constant": 4.05, "static_dielectric_constant": 10.9, "mean_born_charges_e": {"N": -2.53, "O": -2.08, "Si": 3.37, "Zr": 4.59}}, "run_times": ["r²SCAN+rVV10 relaxation, perturbation theory with a field and Allen–Feldman sums in our DFT code (100 atoms): 486 s on 16 vCPUs (AMD EPYC)."]}